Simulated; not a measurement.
{"formula": "CaLaPd5Sb2", "space_group": "P4/mmm", "property": "Bader charges", "method": {"name": "r²SCAN, with Bader's analysis of the density", "program": "our DFT code", "known_error": "In our tests on over 100 crystals, our DFT code's and VASP's mean charges of an element differed by 0.01 e in the median, and by about 0.3 e at most, in perchlorates, where our DFT code's match a calculation with all the electrons."}, "notes": ["Sites are numbered by element in the order of the structure's list, and are given only where an element's atoms differ by 0.05 e or more.", "A Bader charge is not an oxidation state: in a salt it's usually smaller, and in an alloy it also counts how the atoms share the space.", "Our own script averages the atoms' charges, and gives any maximum of the density on a bond between two like atoms of a non-metal or metalloid to those atoms.", "Electrons between the atoms, as in an electride, count as an atom's unless the density has a maximum there.", "The values leave out spin–orbit coupling."], "structure": {"cell": {"a": 4.626, "c": 8.698}, "sites": [["Ca", "1a", 0, 0, 0], ["La", "1b", 0, 0, 0.5], ["Pd", "1c", 0.5, 0.5, 0], ["Pd", "4i", 0, 0.5, 0.2027], ["Sb", "2h", 0.5, 0.5, 0.3346]], "relaxed_in": "r²SCAN", "starting_structure": "a calculated one from the Alexandria database"}, "values": {"mean_charges_e": {"Ca": 1.36, "La": 1.66, "Pd": -0.59, "Sb": -0.05}, "charges_of_unlike_sites_e": {"Pd1": -0.45, "Pd2": -0.62}, "mean_basin_volumes_Å3": {"Ca": 12.3, "La": 23.5, "Pd": 20.8, "Sb": 23.0}}, "ground_state": {"method": "r²SCAN", "program": "our DFT code", "energy_above_hull_meV_per_atom": 102, "magnetic_order": "none"}, "run_times": {"this_property": ["Our DFT code, r²SCAN single point with Bader charges (9 atoms, 486 k-points): 39 s on 4 vCPUs (Intel Xeon)."]}}